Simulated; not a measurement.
{"formula": "VFe2B4", "space_group": "Immm", "property": "electric field gradients and quadrupole couplings", "method": {"name": "r²SCAN", "program": "dft", "known_error": "In our tests on 74 crystals, none a known magnet or with a U, 83 quadrupole couplings lay typically 10% from the measured ones, but small ones can be far off, and in four salts with nearly degenerate d orbitals Fe's Mössbauer splittings were mostly 1.6 to 3 times too large."}, "notes": ["The gradients are for atoms at rest. Vzz is the tensor's principal value of largest size. A coupling is the size of eQVzz/h, for the isotope's tabulated quadrupole moment Q (Stone, IAEA, INDC(NDS)-0833, 2021). A site's number counts its element's sites in the structure's order.", "The remaining notes are on the crystal's structure and ground state.", "r²SCAN puts the magnetic metals Cr, Fe and Co too low in energy beside many of their compounds, so one that has been made can seem unstable, most of all where that element is among its competing phases.", "r²SCAN can give a metal moments that are too large, or that the real one lacks, and can choose the wrong order."], "caution": "Some of these results are doubtful; see the notes after them.", "values": {"sites": {"V": {"Vzz_1e21_V_per_m2": 1.42, "asymmetry": 0.69, "isotope": "51V", "quadrupole_coupling_size_MHz": 1.78, "highest_NQR_line_MHz": 0.362}, "Fe": {"Vzz_1e21_V_per_m2": -3.29, "asymmetry": 0.15}, "B1": {"Vzz_1e21_V_per_m2": 0.2, "asymmetry": 0.6, "isotope": "11B", "quadrupole_coupling_size_MHz": 0.191, "highest_NQR_line_MHz": 0.101}, "B2": {"Vzz_1e21_V_per_m2": 0.32, "asymmetry": 0.59, "isotope": "11B", "quadrupole_coupling_size_MHz": 0.317, "highest_NQR_line_MHz": 0.167}}}, "structure": {"cell": {"a": 2.94, "b": 2.986, "c": 12.708}, "sites": [["V", "2a", 0, 0, 0], ["Fe", "4j", 0.5, 0, 0.1864], ["B", "4i", 0, 0, 0.4321], ["B", "4j", 0.5, 0, 0.3577]], "relaxed_in": "r²SCAN", "starting_structure": "a calculated one, made by putting other elements into a structure from the Materials Project or the Crystallography Open Database and relaxing it with the learned potential PET-OMat"}, "ground_state": {"method": "r²SCAN", "program": "dft", "energy_above_hull_meV_per_atom": 3, "magnetic_order": "antiferromagnetic"}, "notes_on_the_results": {"notes": ["By Löwdin's projections, B1's p orbital along the axis of Vzz holds 0.94 electrons, and the two across it 0.89 each on average; B2's p orbital along the axis of Vzz holds 0.92 electrons, and the two across it 0.92 each on average. These counts move charge from anions to cations, so they compare only between sites with like neighbours, and to about 0.03 electron. In our tests an imbalance of under 0.2 electron followed the gradient poorly.", "At V and Fe, a coarser mesh of k-points may change the gradient by up to a quarter, or by 0.04 × 10²¹ V/m² where it is small.", "The gradients are those of the magnetic state, whose order, uneven filling of the orbitals or slight distortion can give a site a gradient or an asymmetry that the structure's symmetry forbids. Where it makes a site's atoms differ, the largest is given. Vzz runs from +0.172 to +0.195 at B1, from −0.24 to +0.32 at B2 and from −3.29 to −3.09 at Fe. An NQR line leaves out the hyperfine field of that order, which would split it.", "The remaining notes are on the crystal's structure and ground state.", "In its magnetic order, a distortion shifts atoms by up to 0.04 Å, which is averaged out in the structure that is given."]}, "run_times": {"this_property": ["r²SCAN single point with electric field gradients, 2 runs (28 atoms, spin-polarised): 82 s (300 k-points) and 2.0 min (540 k-points) on 16 vCPUs (AMD EPYC).", "r²SCAN single point (28 atoms, 400 k-points, spin-polarised): 1.8 min on 16 vCPUs (AMD EPYC).", "Together these used 83 vCPU-minutes."]}}